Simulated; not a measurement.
{"formula": "K3NaS2", "space_group": "Ibam", "property": "Bader charges", "method": {"name": "r²SCAN+rVV10, with Bader's analysis of the density", "program": "our DFT code", "known_error": "In our tests on over 100 crystals, our DFT code's and VASP's mean charges of an element differed by 0.01 e in the median, and by about 0.3 e at most, in perchlorates, where our DFT code's match a calculation with all the electrons."}, "notes": ["A Bader charge is not an oxidation state: in a salt it's usually smaller, and in an alloy it also counts how the atoms share the space.", "Our own script averages the atoms' charges, and gives any maximum of the density on a bond between two like atoms of a non-metal or metalloid to those atoms.", "The remaining notes are on the crystal's structure and ground state.", "The gap in r²SCAN+rVV10 is typically 20 to 30% too narrow, by our tests."], "caution": "The crystal's structure or ground state is in some doubt; see the notes after the results.", "values": {"mean_charges_e": {"K": 0.78, "Na": 0.82, "S": -1.58}, "mean_basin_volumes_Å3": {"K": 23.6, "Na": 9.9, "S": 46.1}}, "structure": {"cell": {"a": 7.163, "b": 14.936, "c": 6.476}, "sites": [["K", "4a", 0, 0, 0.25], ["K", "8j", 0.2012, 0.317, 0], ["Na", "4b", 0.5, 0, 0.25], ["S", "8j", 0.2193, 0.6129, 0]], "relaxed_in": "r²SCAN+rVV10", "starting_structure": "a calculated one from the Alexandria database"}, "ground_state": {"method": "r²SCAN+rVV10", "program": "our DFT code", "energy_above_hull_meV_per_atom": 42, "magnetic_order": "none"}, "notes_on_the_results": {"notes": ["The remaining notes are on the crystal's structure and ground state.", "Learned potentials relaxed some other structures of this formula and put them higher, and DFT didn't calculate them, so one may still be lower."]}, "run_times": {"this_property": ["Our DFT code, r²SCAN+rVV10 single point with Bader charges (12 atoms, 120 k-points): 46 s on 4 vCPUs (Intel Xeon)."]}}